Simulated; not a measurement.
{"formula": "LiZnNbO4", "space_group": "P4_322", "property": "relaxed structure and ground state", "method": {"name": "PBEsol", "program": "dft", "in_general": "The crystal is relaxed with density functional theory in a plane-wave PAW code, using PBEsol, a GGA functional, with spin. DFT starts from a learned potential's guess (PET-MAD or PET-OMat) where that lies near the starting structure, and from the starting structure too where the guess goes far. A few collinear magnetic orders are tried wherever a moment survives, and the relaxation keeps the starting symmetry unless such an order lowers it. All this is at 0 K, for perfectly ordered crystals, without zero-point energy, spin–orbit coupling, a Hubbard U or long-range dispersion forces."}, "values": {"volume_Å3_per_atom": 10.94, "density_g_per_cm3": 4.97, "formation_energy_eV_per_atom": -2.293, "band_gap_eV": 2.89, "least_direct_gap_eV": 3.02, "magnetic_order": "none"}, "structure": {"cell": {"a": 6.06, "c": 8.342}, "sites": [["Li", "4a", 0, 0.2178, 0], ["Zn", "4c", 0.2584, 0.2584, 0.625], ["Nb", "4b", 0.5, 0.2142, 0], ["O", "8d", 0.0165, 0.2629, 0.2532], ["O", "8d", 0.2663, 0.4816, 0.0156]], "relaxed_in": "PBEsol", "starting_structure": "a measured one from the Crystallography Open Database", "before_relaxation": {"space_group": "P4_322", "cell": {"a": 6.08, "c": 8.399}, "sites": [["Li", "4a", 0, 0.2254, 0], ["Zn", "4c", 0.2619, 0.2619, 0.625], ["Nb", "4b", 0.5, 0.2156, 0], ["O", "8d", 0.0186, 0.2637, 0.2549], ["O", "8d", 0.2679, 0.4794, 0.0172]]}}, "measured": ["Measured at an unlisted temperature: a = 6.080 Å and c = 8.399 Å (Marin et al., Journal of Solid State Chemistry 113, 413, 1994; COD 1544336). The relaxed volume is 1.3% smaller. In the measured cell, the relaxed fractional coordinates put every atom within 0.05 Å of its measured place."], "notes_on_the_results": {"notes": ["Relaxed LiZnNbO₄: space group P4_322, 28 atoms in the primitive cell, 10.94 Å³ per atom, 4.97 g/cm³", "Neighbours: Li has 6 O (2 at 2.01, 2 at 2.13 and 2 at 2.28 Å) [LiO₆ octahedron, uneven bonds, angles 80 to 105°]. Zn has 4 O (2 at 1.95 and 2 at 1.96 Å) [ZnO₄ tetrahedron]. Nb has 6 O (2 at 1.87, 2 at 1.98 and 2 at 2.16 Å) [NbO₆ octahedron, uneven bonds, angles 78 to 100°]. O1 has 1 Nb at 1.87 Å, 1 Zn at 1.95 Å and 2 Li at 2.01 and 2.13 Å. O2 has 1 Zn at 1.96 Å, 2 Nb at 1.98 and 2.16 Å and 1 Li at 2.28 Å. The shortest Li–Li distance is 2.80 Å, Li–Nb 2.99 Å, Nb–Nb 3.22 Å, Zn–Nb 3.38 Å, Li–Zn 3.44 Å and Zn–Zn 3.60 Å.", "Formation energy: −2.293 eV per atom, from bcc Li (space group Im-3m), hcp Zn (space group P6_3/mmc), bcc Nb (space group Im-3m) and O₂ molecules.", "Magnetism: no moments survive from a start with parallel spins.", "Band gap (PBEsol): 2.89 eV, indirect, from M to Γ. The least direct gap is 3.02 eV, at Γ."]}, "run_times": {"this_calculation": ["The learned potential PET-MAD, first guess at the structure, which DFT may not use (28 atoms): 12 s on 4 vCPUs (Intel Xeon).", "PBEsol single point, 2 runs (28 atoms): 18 s (150 k-points) and 20 s (36 k-points, spin-polarised) on 4 vCPUs.", "PBEsol relaxation (28 atoms, 36 k-points, 6 steps): 14 s on 4 vCPUs (AMD EPYC).", "PBEsol single point with band energies (28 atoms, 36 k-points, bands at 65 k-points): 15 s on 16 vCPUs (Intel Xeon).", "PBEsol single point with band energies, 2 runs (28 atoms, 36 k-points): 10 s (bands at 12 k-points) and 30 s (bands at 22 k-points) on 4 vCPUs (AMD EPYC).", "Together these used 11 vCPU-minutes."]}}